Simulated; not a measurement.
{"formula": "MnPdAsO6", "space_group": "C2/c", "property": "effective masses", "method": {"name": "r²SCAN+U without spin–orbit coupling or phonons, as the bare bands' conductivity masses, averaged over each edge's carriers at 300 K", "program": "The DFT code and BoltzTraP2 26.3.1", "known_error": "We have no test on magnets, whose masses depend strongly on the functional and the U."}, "notes": ["A carrier's mass is the harmonic mean over directions.", "The distance to the next band is the least at one k-point, among the states within 0.1 eV of the edge.", "A density-of-states mass is that of one band with both spins which would hold as many carriers.", "The moments are held in their order, which a real crystal may have lost at 300 K. Another order, even of nearly the same energy, can halve or double a heavy mass.", "These masses can depend strongly on the U, and with the same U two codes differed by a quarter in one of our tests. Real carriers in such a crystal may hop as small polarons, which are left out.", "Coordinates of k are in the reciprocal axes of the conventional cell.", "The remaining notes are on the crystal's structure and ground state.", "In our tests on oxides, the gap in r²SCAN with a U missed measured ones by 0.5 eV on average, and was about as often too wide as too narrow.", "r²SCAN+U can choose the wrong magnetic order, or give one to a crystal that really has none.", "With a U, an order of the d orbitals can distort a crystal far more than it really does."], "caution": "Some of these results are doubtful; see the notes after them.", "values": {"electron_mass_mₑ": 1.4, "electron_masses_by_direction_mₑ": {"at 22° from the normal to the bc plane": 0.79, "at 7° from [10−1]": 1.2, "along b": 8.9}, "electron_density_of_states_mass_mₑ": 1.9, "effective_density_of_conduction_states_at_300_K_per_cm3": 6.3e+19, "conduction_bottom_at": "near k = (0, 0.27, 0)", "distance_to_the_next_conduction_band_of_its_spin_eV": 0.38, "distance_to_the_conduction_bottom_of_the_other_spin_eV": 1.27, "hole_mass_mₑ": 2.2, "hole_masses_by_direction_mₑ": {"along b": 1.4, "at 9° from c": 2.0, "at 9° from the normal to the bc plane": 6.1}, "hole_density_of_states_mass_mₑ": 2.3, "effective_density_of_valence_states_at_300_K_per_cm3": 9e+19, "valence_top_at": "near k = (0.11, 0, 0.08)", "distance_to_the_next_valence_band_of_its_spin_eV": 0.04, "distance_to_the_valence_top_of_the_other_spin_eV": 0.23}, "structure": {"cell": {"a": 4.851, "b": 8.623, "c": 8.713, "beta": 92.65}, "sites": [["Mn", "4a", 0, 0, 0], ["Pd", "4e", 0, 0.3437, 0.25], ["As", "4e", 0, 0.6777, 0.25], ["O", "8f", 0.1606, 0.4809, 0.871], ["O", "8f", 0.165, 0.1705, 0.8709], ["O", "8f", 0.2004, 0.179, 0.3646]], "relaxed_in": "r²SCAN+U (U = 1.7 eV on Mn)", "starting_structure": "a calculated one from the Alexandria database"}, "ground_state": {"method": "r²SCAN+U", "program": "dft", "energy_above_hull_meV_per_atom": 46, "magnetic_order": "ferromagnetic"}, "notes_on_the_results": {"notes": ["HSE06 puts the conduction bottom at Γ, so the electrons' masses may differ from these.", "HSE06 puts the valence top at Γ, so the holes' masses may differ from these.", "The gap of these bands, 0.35 eV, is well under HSE06's, 1.56, but HSE06 can overstate the gaps of such compounds, so either may be the nearer.", "The real crystal may be a metal, without these band edges.", "The remaining notes are on the crystal's structure and ground state.", "The crystal's relaxation began in space group P-31c with 18 atoms in the primitive cell, and didn't keep that symmetry."]}, "run_times": {"this_property": ["r²SCAN+U single point with band energies, 6 runs (18 atoms, 256 k-points, spin-polarised): from 22 s (bands at 2 k-points) to 49 s (bands at 320 k-points) on 16 vCPUs (AMD EPYC), summing to 3.7 min.", "BoltzTraP2, band interpolation and Boltzmann transport (18 atoms, 8 bands, 608 irreducible k-points): 11 s on 4 vCPUs (AMD EPYC).", "Together these used 60 vCPU-minutes."]}}